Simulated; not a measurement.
{"fragment": "HF", "formula": "HF", "covered_by": "F*, 25 in the cell, or 16.3 a nm²", "face": "NbSi₂(10-12)", "about": "Part of a network of reactions for the thermal atomic layer deposition of NbSi2 on itself. The slab was cut from the crystal at rev-vdW-DF2's lattice (a = 4.810, c = 6.607 Å), and is 7.6 Å thick, with its lowest 52% of atoms held and Si outermost. In rev-vdW-DF2 it had the lowest surface energy, by only 1 to 3%, of 24 endings of 6 low-index faces that aren't polar, each in its smallest cell, at chemical potentials midway between those of the film's equilibria with its two neighbouring solids. In rev-vdW-DF2's tests of this slab with Cl, CO and an adatom, a finer k-mesh than the energies' moved an energy of adsorption by up to 0.006 eV (0.5%), a wider cell (where the site was the same) by 0.01 eV (1.0%), and more held layers by 0.03 eV (2.5%), where the percentages are of those energies' mean size.", "method": "Plane-wave PAW DFT in our DFT code. rev-vdW-DF2 made the structures and vibrations, from starts that learned potentials proposed, and r²SCAN+rVV10, optB88-vdW and RPBE are single points on those structures. optB88-vdW is close kin to rev-vdW-DF2, so their agreement shows little. RPBE has no dispersion, so it binds large fragments too weakly, to the slab and to each other. A star marks what is adsorbed. Energies are electronic, with no zero-point energy unless they say so. PET-MAD ran with D3 dispersion. The slab is Nb27Si60, with its lowest 45 atoms held, in a cell of 1.53 nm² by 25 Å, with a dipole correction. Its k-mesh is 2×2 shifted for structures and 3×3 shifted for energies, which are extrapolated from a Gaussian smearing of 0.2 eV. Each energy had a search for lower electronic states. rev-vdW-DF2's also tested for a magnet, and the other methods have spin only where it found one. In a bond or a structure the slab's atoms are marked (s) and the layer's (l), and z is from the slab's highest atom under the layer alone. Atoms count as bonded within 1.22 times the sum of their covalent radii plus 0.1 Å, and hollows of different stacking aren't told apart. Wavenumbers are with the slab held still, so by the reduced mass the stretch of a bond to one of its atoms is too low, by up to about half where that atom is much the lighter. The layer is held still too, so the stretch of a heavy atom's bond to one of its light atoms can be several times too low. The layer's copies are spectators, and whatever the equation names is added to them. Every structure has that same count, which stay whole on the slab but are arranged anew, and its energy is taken against the layer alone, as its own search arranged it, which needn't be the lowest way. What is added can squeeze the spectators into the rest of a small cell, which can cost more than on a wide face at this coverage. Only a metal atom that is added, bare or in a complex, may bond to spectators, and not if one of its ligands is their like. Any other bond to one counts as another species, and so as another step. Whether such a layer would form, or last at a process's temperature, isn't tested here.", "the_layer_alone_in_rev-vdW-DF2": {"copies_by_their_bonds": {"F to 1 Si": 13, "F to 1 Nb and 1 Si": 10, "F to 2 Nb and 1 Si": 2}, "copies_under_a_slab_atom": 3, "it_rebuilds_the_face": "It moves atoms of the slab by up to about 1.6 Å."}, "known_errors": ["Against 9 binding energies of H, O and small molecules on Ru, Rh and Ir, derived from measurements, the mean absolute error was 0.33 eV (29% of the mean size) in rev-vdW-DF2, 0.49 (43%) in r²SCAN+rVV10, 0.33 (29%) in optB88-vdW and 0.29 (25%) in RPBE. In rev-vdW-DF2, all of them were too strong. RPBE's error is mostly that of NH₃ and two alkanes, which it binds too weakly or not at all. In rev-vdW-DF2, 7 differences between them of over 0.2 eV (0.61 on average) were 25% off, and 100% had the right sign. So rev-vdW-DF2 missed our pass mark (0.2 eV and 25%, with differences under 50% off and 85% right in sign). Trends between faces are barely tested. No measured case had a halogen, a precursor or a large ligand, or was on Mo or a compound.", "That check is of clean faces. Among spectators only two values were checked, water's binding among O on Ru and CO's barrier to burning among O on Rh (with 0.44 of a layer, against the measured 0.5), and the mean absolute error was 0.18 eV (20% of the mean size) in rev-vdW-DF2, 0.33 (37%) in r²SCAN+rVV10, 0.18 (21%) in optB88-vdW and 0.27 (30%) in RPBE. These are too few for a pass.", "A lower arrangement may exist. A fragment that is no step's reactant has seldom had such a start.", "Of 161 random states and tops on covered faces, a search twice as long from another seed found one lower by over 0.1 eV for 29 (18%), by 1.12 eV at most, and only a higher one for 25. It found one for 1 of the 2 that had none.", "In 14 random cases with no spin in the narrower cells, VASP's r²SCAN+rVV10 gave the saddles' heights over their two ends within 0.008 eV of this program's on average (1.0% of their mean size), and 0.04 eV at worst."], "search": "The learned potential PET-MAD relaxed 118 starts, and then 64 changes to the lowest. Some were set aside, as it broke up (21 starts); one of the slab's atoms left its site (20 starts); a spectator rose out of contact with the slab (4 starts); it bonded to a spectator (3 starts). Another learned potential relaxed the lowest again. DFT relaxed 5 of the proposed structures.", "reaction": "HF(g) → HF*", "its_energy_eV": {"covered": {"rev-vdW-DF2": -0.25, "r²SCAN+rVV10": -0.32, "optB88-vdW": -0.3, "RPBE": 0.01, "range": "0.33 eV, 150% of their mean size (0.07 eV without RPBE)", "signs": "too near zero to tell"}, "clean": {"rev-vdW-DF2": -0.21, "r²SCAN+rVV10": -0.24, "optB88-vdW": -0.23, "RPBE": -0.06}}, "rise_from_the_clean_face_eV": {"rev-vdW-DF2": -0.04, "r²SCAN+rVV10": -0.08, "optB88-vdW": -0.07, "RPBE": 0.07, "range": "0.15 eV, of values near zero (0.04 eV without RPBE)", "signs": "differ, but only by RPBE's"}, "in_rev-vdW-DF2": {"bonded": "it lies clear of the slab", "bonded_on_the_clean_face": "no bond to the slab", "bonds_to_the_slab_Å": "none, and the nearest contact is 3.09 Å", "own_bonds_Å": {"F1–H2": 0.94}, "bader_charge_e": -0.01, "bader_charges_e": {"F1": -0.72, "H2": 0.71}, "work_function_eV": {"the_layer_alone": 6.32, "with_it": 6.34}, "wavenumbers_cm-1": "60 74 135 426 435 3776", "to_the_nearest_spectators_Å": ["H2–F(l) 1.83", "F1–F(l) 2.89", "F1–F(l) 2.93"], "structure_Å": "F1 0.00 0.00 1.33; H2 -0.70 0.63 1.39; F(l) -2.12 1.56 0.69; F(l) 2.06 0.24 -0.67; F(l) 0.00 -1.41 -1.23"}, "notes_on_the_results": {"doubts": ["HF*, with the layer, moves an atom of the slab by about 1.56 Å, so it doesn't simply lie on the face as that was cut."]}, "run_times": ["a search for a fragment's layers with the learned potential PET-MAD (123 atoms): 4,929 s on 16 vCPUs (AMD EPYC).", "anneals by molecular dynamics, and relaxations with a learned potential, and not DFT (112 atoms): 161 s on one shared H100.", "relaxations with a learned potential, and not DFT, 2 runs (112 to 114 atoms): 2 s each on one shared H100.", "rev-vdW-DF2 relaxation of a slab in our DFT code, 9 runs (112 to 114 atoms): 68 to 706 s each on 16 vCPUs (AMD EPYC, Intel Xeon).", "rev-vdW-DF2 single point on a slab in our DFT code, with a search for lower electronic states, 4 runs (112 to 114 atoms): 32 to 1,022 s each on 16 vCPUs (AMD EPYC, Intel Xeon).", "a search for a fragment's poses with the learned potential PET-MAD (89 atoms): 125 s on 16 vCPUs (AMD EPYC).", "a search for a fragment's poses among spectators with the learned potential PET-MAD (114 atoms): 1,586 s on 16 vCPUs (Intel Xeon).", "r²SCAN+rVV10 single point on a slab in our DFT code, with a search for lower electronic states, 2 runs (112 to 114 atoms): 146 to 169 s each on 16 vCPUs (AMD EPYC).", "optB88-vdW single point on a slab in our DFT code, with a search for lower electronic states, 2 runs (112 to 114 atoms): 81 to 125 s each on 16 vCPUs (Intel Xeon).", "RPBE single point on a slab in our DFT code, with a search for lower electronic states, 2 runs (112 to 114 atoms): 77 to 106 s each on 16 vCPUs (Intel Xeon).", "rev-vdW-DF2 force constants of an adsorbate by finite differences in our DFT code (114 atoms): 202 s on 16 vCPUs (AMD EPYC)."]}